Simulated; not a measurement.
{"subject": "A step of wet etching: the Si–N bond of Si(OH)₃–NHSi(NH₂)₃, attacked in water by HF₂⁻, with 3 further water molecules", "context": "The cluster is a free molecule that stands for one site of silicon nitride, with no lattice to hold it. The etchant is met in buffered and dilute HF. Clusters and etchants are crossed systematically, so this needn't be a workable etch, and one step's rate isn't a film's etch rate.", "cluster_smiles": "N[Si](N)(N)[NH:2][Si:1](O)(O)O", "etchant_smiles": "[F-:3].F", "numbered_atoms": "1 is the centre, 2 leaves it, and 3 or an atom like it attacks. Protons on N, O, S and halogens are free to move, so the names are of the starting forms.", "total_charge": -1, "method": {"search": "A learned potential (OrbMol-v2), with a correction for the solvent that we fitted to DFT, searched at random for the complexes, intermediates and saddles, with protons passing directly or by way of the other molecules. It kept only paths on which the named etchant breaks the named bond, though a water may bind the centre too, and which leave the cluster's other bonds whole. So an attack by another of the molecules, on another bond or on a capping group may be faster. Most of that search ran on a quicker network that we taught to copy the potential, which then refined the lowest. All structures are closed shells, so no path by way of radicals, or of the solid's own electrons and holes, was searched.", "structures_and_vibrations": "B3LYP-D4 in PySCF, in a C-PCM continuum of water with SMD's radii (but at least 2 Å for metals), then converged the lowest candidates, followed each saddle downhill to both its ends by relaxations in short steps, and gave the vibrations, by differences of its forces. Its basis is def2-SVP on H to F, and def2-TZVP on heavier atoms without the main groups' f functions, with diffuse functions on N, chalcogens and halogens. Every structure, vibration and energy here is from DFT or beyond. ", "energies": "Final energies are single points by PySCF, in the def2-TZVPD basis with density fitting, in SMD's continuum of water at 25 °C, with SMD18's radii for Br and I and at least 2 Å for each metal. Elements past Kr have def2's scalar-relativistic core potentials, and there is no other relativity, no spin–orbit coupling and no counterpoise correction. The second continuum is C-PCM, with 1.2 times the van der Waals radii (1.32 Å for H, and at least 2.4 Å for metals) and no surface tensions. The values in a vacuum are on the same structures. There most ions with two or more negative charges don't bind their last electrons, which only the basis holds in. CCSD(T) is a composite estimate of its basis limit in a vacuum, with ωB97M-V's solvation energy added: Hartree–Fock in quadruple zeta, MP2's correlation extrapolated from triple and quadruple zeta (both by PySCF), and Psi4's DLPNO-CCSD(T) less its local MP2 in triple zeta, with its normal cut-offs, but for a tight one on pairs and looser ones on triples. The bases are jun-cc-pV(n+d)Z for H, B to F and Al to Cl, cc-pwCVnZ for the d block, and aug-cc-pwCVnZ less its highest diffuse shell for the heavier p block, with core potentials from Cu on. The d block's outer cores and the heavier p block's d shells are correlated, and other cores are frozen. On 14 small reactions of ours, the local approximation was 0.014 eV (0.6% of their mean size) from canonical CCSD(T) on average, and at most 0.04 eV (3%), and bound every complex a little too weakly.", "charges_and_bond_orders": "Charges, Wiberg's bond orders (both in intrinsic atomic orbitals) and frontier levels are ωB97M-V's in SMD. Atoms are numbered by their lines in that point's own structure, and angles are in degrees.", "free_energies": "A free energy adds to each method's energy the zero-point and thermal terms of a rigid rotor and harmonic oscillator, with Grimme's free-rotor entropy for soft modes, at 1 mol/L. Each state is the lowest arrangement that was found for it, with no symmetry number or entropy of conformers, so values are for one bond. Changes of conformer and of hydrogen bonds, the moves of protons away from an intermediate's centre or within the reactants' and products' complexes, and a metal's uptake of water are all taken to be fast.", "barriers_and_rates": "The barrier is the largest rise in free energy along the path, from the separate reactants, their complex, or any intermediate that is reached before that rise's top. B3LYP-D4, with estimated thermal terms, judges which minima off the path are so reached. But where such a minimum seemed deep enough to raise the barrier, and its way in lay within about 30 kJ/mol of that top, ωB97M-V at 25 °C settles it for all methods. Every method's barrier is along the path that is lowest by ωB97M-V, which needn't be its own lowest. Rates are Eyring's, with no tunnelling or recrossing. The continuum is that of pure water at 25 °C at every temperature, which is a rough stand-in for a hot or concentrated bath, and its own entropy is counted in the energy. Bringing molecules together costs a gas's entropy here, so a barrier from the separate reactants probably grows too fast with temperature, by roughly 15 kJ/mol in 100 K, and these rates give no reliable activation energy."}, "known_errors": "These calculations missed their check against measurements, in every method. On 31 measured rates of molecules in water, ωB97M-V's barriers are 13 kJ/mol (17%) off on average, which is over a hundredfold in rate. It orders 49 of 53 clearly different pairs of molecules' rates rightly, but its differences are about as far off as the measured ones are large. Against 19 etch rates of Si, Ge and their compounds, each taken as one site's barrier, it's 27 kJ/mol (30%) off, and orders only 16 of 21 clear pairs rightly, so it doesn't predict selectivities. Its 22 activation energies are 30 kJ/mol (51%) too low on average. No molecule tested an oxidation, fluoride's attack on Si, or any bond of Si or Ge but Si–O, and nothing tested HfO₂, ZrO₂, a low-k film or any III–V compound but AlN. For Si–N bonds, ωB97M-V's barriers are 38 kJ/mol (40%) too low on average against six etch rates of silicon nitride, and they wrongly make it faster than silica in dilute HF. In our own tests, three new searches in place of the one, with an earlier and less thorough way of following them up, moved 102 barriers by 4 kJ/mol (6%) on average, 13 of them by over 10, and by at most 26. Converging and vibrating the structures again in a triple-zeta basis on every atom moved 21 smaller cases' barriers by 1.2 kJ/mol (1.4%) on average, and by at most 4. The forces leave out the grid's response. Adding it, on a finer grid, moved 34 structures' free energies by 0.3 kJ/mol on average (0.4% of a typical barrier), and by at most 3.", "separate_reactants": {"about": "The zero of every level is the cluster alone at 1 mol/L, and the etchant together with its waters at 1 mol/L, each in the continuum. The etchant's waters are arranged as in a further search, for forms with fewer hydrogen bonds, whose softer vibrations lower the free energy. ", "cluster": {"centre": "Si6", "centre's_charge": 1.9, "centre's_neighbours": [{"atoms": "Si6–N5", "group": "NH(Si), which leaves", "length_ang": 1.709, "bond_order": 0.78, "charge": -1.22, "hydrogen_bonds_accepted": 0}, {"atoms": "Si6–O7", "group": "OH", "length_ang": 1.647, "bond_order": 0.73, "charge": -0.92, "hydrogen_bonds_accepted": 0, "angle_from_the_leaving_atom": 115}, {"atoms": "Si6–O8", "group": "OH", "length_ang": 1.648, "bond_order": 0.73, "charge": -0.92, "hydrogen_bonds_accepted": 0, "angle_from_the_leaving_atom": 113}, {"atoms": "Si6–O9", "group": "OH", "length_ang": 1.64, "bond_order": 0.75, "charge": -0.95, "hydrogen_bonds_accepted": 0, "angle_from_the_leaving_atom": 107}], "highest_filled_eV": -9.417, "lowest_empty_eV": 0.609}, "etchant_with_its_waters": {"molecules": "HF₂⁻ + 3 H₂O", "highest_filled_eV": -11.33, "imaginary_modes_counted_as_real_per_cm": ["52i"]}}, "mechanism": "associative: the centre takes a new group, and the bond breaks afterwards", "lowest_path_found": [{"point": "the reactants' complex", "molecules": "Si₂H₁₁N₄O₃⁺ + 2 F⁻ + 3 H₂O", "free_energy_at_25_C_kJ_per_mol": {"ωB97M-V": 5.1, "PBE0-D3(BJ)": -2.3, "r²SCAN-D4": -9.4, "LC-ωPBE-D3(BJ)": 4.3, "ωB97M-V in C-PCM": 13.0}, "energy_without_thermal_terms_by_ωB97M-V_kJ_per_mol": -82.7, "centre": "Si6", "centre's_charge": 1.9, "centre's_neighbours": [{"atoms": "Si6–N5", "group": "NH(Si), which leaves", "length_ang": 1.726, "bond_order": 0.72, "charge": -1.22, "hydrogen_bonds_accepted": 0}, {"atoms": "Si6–O7", "group": "OH", "length_ang": 1.65, "bond_order": 0.73, "charge": -0.92, "hydrogen_bonds_accepted": 0, "angle_from_the_leaving_atom": 113}, {"atoms": "Si6–O8", "group": "OH", "length_ang": 1.631, "bond_order": 0.77, "charge": -0.95, "hydrogen_bonds_accepted": 0, "angle_from_the_leaving_atom": 109}, {"atoms": "Si6–O9", "group": "OH", "length_ang": 1.627, "bond_order": 0.79, "charge": -0.96, "hydrogen_bonds_accepted": 0, "angle_from_the_leaving_atom": 110}]}, {"point": "saddle 1", "what": "Between the two ends of its descents, Si6–F11 forms.", "unstable_mode_per_cm": "191i", "that_mode_mostly_changes": ["Si6–F11"], "free_energy_at_25_C_kJ_per_mol": {"ωB97M-V": 62.7, "PBE0-D3(BJ)": 63.8, "r²SCAN-D4": 53.5, "LC-ωPBE-D3(BJ)": 66.3, "ωB97M-V in C-PCM": 69.5}, "energy_without_thermal_terms_by_ωB97M-V_kJ_per_mol": -29.7, "centre": "Si6", "centre's_charge": 1.89, "centre's_neighbours": [{"atoms": "Si6–N5", "group": "NH₂(Si), which leaves", "length_ang": 1.825, "bond_order": 0.55, "charge": -0.99, "hydrogen_bonds_accepted": 0}, {"atoms": "Si6–O7", "group": "OH", "length_ang": 1.639, "bond_order": 0.76, "charge": -0.9, "hydrogen_bonds_accepted": 0, "angle_from_the_leaving_atom": 113}, {"atoms": "Si6–O8", "group": "OH", "length_ang": 1.64, "bond_order": 0.77, "charge": -0.91, "hydrogen_bonds_accepted": 0, "angle_from_the_leaving_atom": 112}, {"atoms": "Si6–O9", "group": "OH", "length_ang": 1.645, "bond_order": 0.73, "charge": -0.94, "hydrogen_bonds_accepted": 0, "angle_from_the_leaving_atom": 101}, {"atoms": "Si6–F11", "group": "F", "length_ang": 2.3, "bond_order": 0.18, "charge": -0.73, "hydrogen_bonds_accepted": 1, "angle_from_the_leaving_atom": 79}]}, {"point": "intermediate 1", "what": "an adduct", "molecules": "Si₂H₁₁N₄O₃F + F⁻ + 3 H₂O", "free_energy_at_25_C_kJ_per_mol": {"ωB97M-V": 3.7, "PBE0-D3(BJ)": 6.7, "r²SCAN-D4": -2.2, "LC-ωPBE-D3(BJ)": 7.4, "ωB97M-V in C-PCM": 12.0}, "energy_without_thermal_terms_by_ωB97M-V_kJ_per_mol": -87.2, "centre": "Si6", "centre's_charge": 1.89, "centre's_neighbours": [{"atoms": "Si6–N5", "group": "NH₂(Si), which leaves", "length_ang": 2.006, "bond_order": 0.41, "charge": -0.95, "hydrogen_bonds_accepted": 0}, {"atoms": "Si6–O7", "group": "OH", "length_ang": 1.684, "bond_order": 0.68, "charge": -0.9, "hydrogen_bonds_accepted": 1, "angle_from_the_leaving_atom": 86}, {"atoms": "Si6–O8", "group": "OH", "length_ang": 1.673, "bond_order": 0.69, "charge": -0.91, "hydrogen_bonds_accepted": 0, "angle_from_the_leaving_atom": 87}, {"atoms": "Si6–O9", "group": "OH", "length_ang": 1.651, "bond_order": 0.76, "charge": -0.95, "hydrogen_bonds_accepted": 0, "angle_from_the_leaving_atom": 92}, {"atoms": "Si6–F10", "group": "F", "length_ang": 1.713, "bond_order": 0.5, "charge": -0.65, "hydrogen_bonds_accepted": 0, "angle_from_the_leaving_atom": 176}]}, {"point": "saddle 2", "what": "Between the two ends of its descents, Si6–N5 breaks.", "unstable_mode_per_cm": "6i", "that_mode_mostly_changes": ["N5–Si6"], "free_energy_at_25_C_kJ_per_mol": {"ωB97M-V": 15.4, "PBE0-D3(BJ)": 19.1, "r²SCAN-D4": 5.6, "LC-ωPBE-D3(BJ)": 26.4, "ωB97M-V in C-PCM": 18.7}, "energy_without_thermal_terms_by_ωB97M-V_kJ_per_mol": -75.7, "centre": "Si6", "centre's_charge": 1.94, "centre's_neighbours": [{"atoms": "Si6–N5", "group": "NH₂(Si), which leaves", "length_ang": 2.554, "bond_order": 0.16, "charge": -1.0, "hydrogen_bonds_accepted": 0}, {"atoms": "Si6–O7", "group": "OH", "length_ang": 1.627, "bond_order": 0.79, "charge": -0.94, "hydrogen_bonds_accepted": 0, "angle_from_the_leaving_atom": 82}, {"atoms": "Si6–O8", "group": "OH", "length_ang": 1.652, "bond_order": 0.71, "charge": -0.91, "hydrogen_bonds_accepted": 0, "angle_from_the_leaving_atom": 80}, {"atoms": "Si6–O9", "group": "OH", "length_ang": 1.632, "bond_order": 0.77, "charge": -0.94, "hydrogen_bonds_accepted": 0, "angle_from_the_leaving_atom": 84}, {"atoms": "Si6–F10", "group": "F", "length_ang": 1.652, "bond_order": 0.56, "charge": -0.63, "hydrogen_bonds_accepted": 0, "angle_from_the_leaving_atom": 179}]}, {"point": "the products' complex", "molecules": "SiH₈N₄ + SiH₃O₃F + F⁻ + 3 H₂O", "free_energy_at_25_C_kJ_per_mol": {"ωB97M-V": -19.3, "PBE0-D3(BJ)": -24.9, "r²SCAN-D4": -36.5, "LC-ωPBE-D3(BJ)": -14.1, "ωB97M-V in C-PCM": -16.8}, "energy_without_thermal_terms_by_ωB97M-V_kJ_per_mol": -104.2, "centre": "Si6", "centre's_charge": 1.97, "centre's_neighbours": [{"atoms": "Si6–N5", "group": "NH₂(Si), which leaves", "length_ang": 3.556, "bond_order": 0, "charge": -1.04, "hydrogen_bonds_accepted": 0}, {"atoms": "Si6–O7", "group": "OH", "length_ang": 1.613, "bond_order": 0.81, "charge": -0.97, "hydrogen_bonds_accepted": 0}, {"atoms": "Si6–O8", "group": "OH", "length_ang": 1.624, "bond_order": 0.78, "charge": -0.94, "hydrogen_bonds_accepted": 1}, {"atoms": "Si6–O9", "group": "OH", "length_ang": 1.625, "bond_order": 0.77, "charge": -0.94, "hydrogen_bonds_accepted": 0}, {"atoms": "Si6–F10", "group": "F", "length_ang": 1.622, "bond_order": 0.6, "charge": -0.6, "hydrogen_bonds_accepted": 0}]}], "barrier": {"at_25_C_kJ_per_mol": {"ωB97M-V": 62.7, "PBE0-D3(BJ)": 66.1, "r²SCAN-D4": 62.9, "LC-ωPBE-D3(BJ)": 66.3, "ωB97M-V in C-PCM": 69.5}, "range_over_the_methods_kJ_per_mol": 6.8, "that_range_as_percent_of_ωB97M-V's_barrier": 11, "by_ωB97M-V_it_runs": "from the separate reactants to saddle 1", "its_parts_by_ωB97M-V_kJ_per_mol": {"energy_in_a_vacuum": -68.8, "the_continuum": 39.1, "zero_point_energy": 24.7, "thermal_enthalpy": -9.0, "minus_T_times_entropy": 76.8}, "the_same_rise_by_the_structures'_B3LYP-D4_kJ_per_mol": 62.2}, "rates": [{"celsius": 25, "barrier_by_ωB97M-V_kJ_per_mol": 62.7, "log10_of_the_rate_per_second_with_1_mol_per_L_of_etchant": {"ωB97M-V": 1.8, "PBE0-D3(BJ)": 1.2, "r²SCAN-D4": 1.8, "LC-ωPBE-D3(BJ)": 1.2, "ωB97M-V in C-PCM": 0.6}, "log10_of_the_dilute_rate_constant_from_the_separate_reactants_by_ωB97M-V_L_per_mol_s": 1.8}, {"celsius": 80, "barrier_by_ωB97M-V_kJ_per_mol": 76.1, "log10_of_the_rate_per_second_with_1_mol_per_L_of_etchant": {"ωB97M-V": 1.6, "PBE0-D3(BJ)": 1.4, "r²SCAN-D4": 3.0, "LC-ωPBE-D3(BJ)": 1.1, "ωB97M-V in C-PCM": 0.6}}], "net_reaction": {"about": "That bond's reaction with the neutral reagent, between separate molecules in the continuum with no explicit water, each at 1 mol/L but for water, which is pure. Against eight measured equilibria, ωB97M-V's net reactions are 28 kJ/mol (109%) too favourable for the four in which HF replaces a borate's OH, and 6 (47%) off on average for the rest. Against the NBS tables (Wagman et al., J. Phys. Chem. Ref. Data 11, Suppl. 2, 1982), ωB97M-V in SMD hydrates a lone HF 14 kJ/mol (43%) too weakly, and a water 4 kJ/mol (16%) too strongly, which by itself makes the side with HF too high.", "smiles": "F + N[Si](N)(N)N[Si](O)(O)O >> N[Si](N)(N)N + O[Si](O)(O)F", "free_energy_at_25_C_kJ_per_mol": {"ωB97M-V": -66.8, "PBE0-D3(BJ)": -58.0, "r²SCAN-D4": -67.9, "LC-ωPBE-D3(BJ)": -59.3, "CCSD(T)": -67.8, "ωB97M-V in C-PCM": -70.7}, "energy_without_thermal_terms_by_ωB97M-V_kJ_per_mol": -49.2}, "other_saddles_or_held_points": {"about": "These are the structures' own B3LYP-D4 energies, with no thermal terms, above the reactants' complex. None is on the paths above.", "list": [{"between": ["the reactants' complex", "an adduct"], "is_a_saddle": true, "energy_kJ_per_mol": 47.3, "changing_bonds_ang": ["Si–F 2.31"]}, {"between": ["intermediate 1", "an adduct"], "is_a_saddle": true, "energy_kJ_per_mol": 99.1, "changing_bonds_ang": ["N–H 1.38", "F–H 1.20", "O–H 1.16", "O–H 1.15"]}]}, "starts_in_the_search": 9385, "doubts": ["Some of these results are doubtful; see the notes after them."], "series": ["Si(OH)₃ bound to N, in which what changes is the group that leaves", "Si(OH)₃–NHSi(NH₂)₃ with each etchant"], "structures_ang": {"the separate cluster": ["N 1.763 0.544 -0.023", "Si 0.599 -0.499 -0.801", "N 1.104 -2.065 -0.318", "N 0.440 -0.569 -2.503", "N -0.921 0.136 -0.244", "Si -1.335 0.807 1.272", "O -2.406 -0.082 2.153", "O -2.198 2.204 1.144", "O 0.063 1.005 2.107", "H 2.720 0.196 0.034", "H 1.791 1.512 -0.347", "H 1.429 -2.224 0.634", "H 0.610 -2.883 -0.667", "H 1.165 -1.007 -3.067", "H -0.014 0.184 -3.014", "H -1.711 -0.051 -0.864", "H -2.151 -0.990 2.373", "H -1.815 2.913 0.607", "H 0.865 0.871 1.525"], "the reactants' complex": ["N 2.850 1.097 0.705", "Si 1.651 0.047 0.127", "N 2.208 -1.557 -0.056", "N 0.443 0.049 1.503", "N 0.781 0.568 -1.246", "Si -0.492 -0.084 -2.212", "O -0.021 -0.370 -3.767", "O -0.955 -1.512 -1.576", "O -1.677 1.015 -2.398", "F -2.394 2.300 -0.351", "F -1.621 -1.598 0.888", "O -0.537 2.682 1.389", "O -3.527 0.287 0.974", "O 0.304 -3.445 1.196", "H 2.612 2.001 1.111", "H 3.762 1.129 0.252", "H 3.002 -1.864 0.506", "H 2.278 -1.937 -0.999", "H 0.853 -0.239 2.398", "H -0.377 -0.585 1.319", "H 1.031 1.523 -1.513", "H 0.696 -1.006 -3.905", "H -1.257 -1.561 -0.621", "H -1.965 1.541 -1.580", "H 0.054 1.016 1.622", "H -1.273 2.569 0.717", "H -0.960 3.068 2.169", "H -2.839 -0.419 0.952", "H -3.123 1.044 0.483", "H 0.988 -2.888 0.766", "H -0.494 -2.870 1.147"], "saddle 1": ["N -2.173 -0.977 1.097", "Si -1.465 -0.254 -0.290", "N -2.043 -1.104 -1.629", "N -1.575 1.422 -0.622", "N 0.331 -0.471 -0.008", "Si 1.171 0.261 1.438", "O 0.307 0.113 2.823", "O 2.799 0.073 1.367", "O 0.966 1.867 1.154", "F 1.688 0.421 -2.097", "F 1.419 -1.984 1.871", "O 2.333 2.675 -1.039", "O -0.357 1.611 -3.282", "O -0.734 -3.480 1.574", "H -1.902 -0.617 2.012", "H -3.183 -1.117 1.073", "H -1.890 -0.772 -2.578", "H -2.237 -2.101 -1.596", "H -2.508 1.822 -0.722", "H -0.986 2.045 -0.067", "H 0.855 -0.123 -0.877", "H 0.333 -0.801 3.151", "H 3.040 -0.858 1.517", "H 1.487 2.250 0.400", "H 0.525 -1.480 0.037", "H 3.289 2.698 -0.881", "H 2.161 1.808 -1.513", "H 0.461 1.155 -2.962", "H -0.884 1.661 -2.454", "H -1.353 -2.741 1.385", "H 0.123 -3.001 1.717"], "intermediate 1": ["N 2.285 1.163 -0.133", "Si 1.044 0.579 0.907", "N 0.603 1.899 1.886", "N 1.256 -0.753 1.976", "N -0.265 0.034 -0.206", "Si 0.010 -1.364 -1.617", "O -0.126 -0.104 -2.726", "O 1.478 -1.676 -0.879", "O -1.344 -2.187 -1.155", "F 0.326 -2.495 -2.866", "F -2.674 -1.143 0.797", "O -1.349 -1.403 3.075", "O -3.641 1.191 0.115", "O 0.967 2.477 -2.334", "H 2.721 0.472 -0.743", "H 3.009 1.736 0.302", "H -0.043 1.778 2.663", "H 0.548 2.840 1.505", "H 1.846 -0.589 2.792", "H 0.522 1.648 -2.608", "H -1.067 -0.277 0.368", "H -0.026 -0.394 -3.644", "H 2.003 -2.362 -1.315", "H -0.624 0.857 -0.700", "H 1.518 -1.636 1.538", "H -0.439 -1.192 2.759", "H -1.896 -1.325 2.254", "H -3.281 0.300 0.376", "H -2.945 1.580 -0.435", "H -1.896 -1.829 -0.407", "H 1.479 2.177 -1.546"], "saddle 2": ["N 0.103 2.685 0.007", "Si -0.524 1.111 0.362", "N -0.019 0.788 1.983", "N -2.231 1.018 0.025", "N 0.187 -0.078 -0.679", "Si -0.278 -2.558 -0.282", "O 1.345 -2.648 -0.335", "O -0.994 -1.903 1.056", "O -1.108 -2.437 -1.682", "F -0.559 -4.159 0.012", "F 2.964 -0.642 -0.419", "O 2.966 2.083 -0.545", "O -2.408 -0.181 -2.483", "O 2.652 -0.237 2.191", "H -0.147 3.095 -0.893", "H 0.021 3.404 0.727", "H -0.450 -0.037 2.401", "H -0.079 1.567 2.639", "H -2.763 1.873 0.190", "H -2.721 0.245 0.481", "H 1.212 -0.103 -0.627", "H 1.955 -1.858 -0.391", "H -1.384 -2.549 1.664", "H -0.056 0.042 -1.663", "H -1.543 -1.594 -1.962", "H 3.006 1.099 -0.515", "H 2.032 2.305 -0.331", "H -2.446 0.343 -1.633", "H -3.328 -0.405 -2.689", "H 2.852 -0.421 1.241", "H 1.745 0.154 2.150"], "the products' complex": ["N 0.706 2.588 1.210", "Si -0.093 1.644 0.005", "N -1.166 0.566 0.868", "N -1.139 2.350 -1.187", "N 1.179 0.947 -0.888", "Si -0.001 -2.392 -1.209", "O 1.525 -2.485 -0.697", "O -1.083 -1.950 -0.081", "O -0.089 -1.507 -2.569", "F -0.436 -3.902 -1.610", "F 2.131 -1.719 1.589", "O 2.465 0.700 2.603", "O -2.042 0.268 -2.843", "O -0.132 -2.610 2.609", "H 1.391 3.277 0.899", "H 0.139 2.989 1.958", "H -2.161 0.788 0.813", "H -0.934 0.396 1.848", "H -0.697 2.988 -1.850", "H -1.999 2.786 -0.848", "H 0.990 0.394 -1.720", "H 1.782 -2.156 0.239", "H -1.106 -0.984 0.244", "H 2.010 0.608 -0.409", "H -0.861 -0.882 -2.691", "H 2.313 -0.186 2.185", "H 1.860 1.321 2.139", "H -2.878 -0.051 -2.469", "H -1.761 1.020 -2.248", "H -0.666 -2.529 1.798", "H 0.754 -2.278 2.310"]}, "notes_on_the_results": {"doubts": ["For saddle 2: the surface is so flat that the vibrations don't confirm it as a saddle."]}, "run_times": ["search by a learned potential (OrbMol-v2) plus a model of solvation (31 atoms): 833 s on 32 vCPUs (Intel Xeon).", "convergence of saddles, with the descents to their ends, by B3LYP-D4 in C-PCM water, in PySCF, 4 runs (31 atoms): 692 to 1,178 s each on 16 vCPUs (AMD EPYC, Intel Xeon).", "relaxation of the lowest candidates by B3LYP-D4 in C-PCM water, in PySCF, 3 runs (31 atoms): 478 to 663 s each on 16 vCPUs (AMD EPYC).", "vibrations by B3LYP-D4 in C-PCM water, in PySCF, 5 runs (31 atoms): 797 to 1,035 s each on 32 vCPUs (AMD EPYC).", "def2-TZVPD single points in PySCF, in four functionals in SMD water, and in ωB97M-V also in C-PCM and a vacuum, 6 runs (31 atoms): 645 to 926 s each on 8 vCPUs (AMD EPYC, Intel Xeon).", "search by a learned potential (OrbMol-v2) plus a model of solvation, 3 runs (12 to 19 atoms): 160 to 333 s each on 16 vCPUs (AMD EPYC, Intel Xeon).", "relaxation of the lowest candidates by B3LYP-D4 in C-PCM water, in PySCF (19 atoms): 229 s on 8 vCPUs (Intel Xeon).", "vibrations by B3LYP-D4 in C-PCM water, in PySCF (19 atoms): 311 s on 16 vCPUs (AMD EPYC).", "relaxation of the lowest candidates by B3LYP-D4 in C-PCM water, in PySCF, 4 runs (2 to 13 atoms): 12 to 105 s each on 4 vCPUs (AMD EPYC).", "vibrations by B3LYP-D4 in C-PCM water, in PySCF, 4 runs (2 to 13 atoms): 7 to 189 s each on 4 vCPUs (AMD EPYC).", "search by a learned potential (OrbMol-v2) plus a model of solvation, 2 runs (2 to 8 atoms): 11 to 142 s each on 4 vCPUs (AMD EPYC).", "def2-TZVPD single points in PySCF, in four functionals in SMD water, and in ωB97M-V also in C-PCM and a vacuum, 5 runs (2 to 19 atoms): 11 to 401 s each on 4 vCPUs (AMD EPYC, Intel Xeon)."]}